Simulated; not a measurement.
{"formula": "PdPtIn2", "space_group": "P4/mmm", "property": "relaxed structure and formation energy", "method": {"name": "r²SCAN", "program": "our DFT code", "known_error": "On alloys and other crystals with few anions or none in our tests, it missed measured formation enthalpies by 0.05 eV per atom and volumes by 1.5% on average. Its competing phases and elements may have used any of our builds. Put on one zero, their energies agreed within 0.13 meV per atom in nine of ten, but about one magnetic run in fifty ended in another state."}, "notes": ["The values with spin–orbit coupling rest on a further run, with no atom moved. All the others leave it out. In our tests on six compounds, our DFT code and VASP differed by 0.01 eV per atom on average in the coupling's effect on the formation energy.", "The hull is built from a list of measured and predicted phases of these elements, in the same method. Most of those were relaxed by a learned potential and then loosely by DFT, which in a few left the potential's cell as it was.", "In our tests the cohesive energies of 22 transition metals missed by 0.4 eV per atom on average, and a compound carries its elements' errors in proportion.", "The states at the Fermi level are averaged over about 0.1 eV.", "The formation energy is relative to fcc Pd (ferromagnetic in r²SCAN, unlike the real metal; the moments lower that metal by about 10 meV per Pd atom), fcc Pt and tetragonal In.", "Our list of phases has no other structure of this formula, so none was compared."], "values": {"formation_energy_eV_per_atom": -0.524, "energy_above_hull_meV_per_atom": 82, "cohesive_energy_eV_per_atom": 4.17, "band_gap_eV": 0.0, "states_at_fermi_level_per_eV_per_atom": 0.32, "unenhanced_sommerfeld_coefficient_mJ_per_K2_per_mol_of_atoms": 0.74, "density_g_per_cm3": 12.56, "volume_Å3_per_atom": 17.56, "magnetic_order": "none", "formation_energy_with_spin_orbit_eV_per_atom": -0.5, "band_gap_with_spin_orbit_eV": 0.0, "states_at_fermi_level_with_spin_orbit_per_eV_per_atom": 0.32, "dimensions_of_bonding": 3, "is_polar": false, "nearest_neighbours_Å": {"Pd–In": 2.84, "Pt–In": 2.84}, "neighbours": {"Pd": "8 In at 2.84 Å and 4 Pt at 3.24 Å", "Pt": "8 In at 2.84 Å and 4 Pd at 3.24 Å", "In": "4 Pd at 2.84 Å, 4 Pt at 2.84 Å and 4 In at 3.24 Å"}, "shortest_distances_of_other_pairs_Å": {"Pd–Pd": 3.34, "Pt–Pt": 3.34}, "lowest_mixture_of_other_formulas": [{"formula": "Pd13In9", "space_group": "P-3m1", "share_of_atoms": 0.423, "formation_energy_eV_per_atom": -0.588, "structure_is_by_analogy": true}, {"formula": "PtIn", "space_group": "P6_3/mmc", "share_of_atoms": 0.346, "formation_energy_eV_per_atom": -0.626, "structure_is_from": "OQMD"}, {"formula": "PtIn2", "space_group": "Fm-3m", "share_of_atoms": 0.231, "formation_energy_eV_per_atom": -0.608, "structure_is_from": "the Materials Project"}], "energy_above_that_mixture_meV_per_atom": 82}, "structure": {"cell": {"a": 4.584, "c": 3.342}, "sites": [["Pd", "1a", 0, 0, 0], ["Pt", "1c", 0.5, 0.5, 0], ["In", "2e", 0, 0.5, 0.5]], "relaxed_in": "r²SCAN", "before_relaxation": {"source": "a calculated one from the Alexandria database", "space_group": "P4/mmm", "cell": {"a": 4.649, "c": 3.346}, "sites": [["Pd", "1a", 0, 0, 0], ["Pt", "1c", 0.5, 0.5, 0], ["In", "2e", 0, 0.5, 0.5]]}}, "notes_on_the_results": {"notes": ["DFT reaches this structure both by itself and after a learned potential has taken the relaxation's first steps. No distortion of lower symmetry was looked for, except any that an order of spins or orbitals brings, so the crystal may be unstable against one.", "No lower state came from starting with parallel or opposed spins."]}, "run_times": {"relaxation_and_ground_state": ["The learned potential PET-MAD, first guess at the structure, which DFT may not use (4 atoms): 16 s on 4 vCPUs (AMD EPYC).", "Our DFT code, r²SCAN single point, 10 runs: from 6 s (4 atoms, 432 k-points, light settings) to 26 s (8 atoms, 216 k-points, spin-polarised, light settings) on 4 vCPUs (Intel Xeon), summing to 2.3 min.", "Our DFT code, r²SCAN relaxation, 2 runs (4 atoms): 11 s (200 k-points, 4 steps) and 14 s (504 k-points, 6 steps) on 4 vCPUs (Intel Xeon).", "Our DFT code, r²SCAN relaxation (4 atoms, 3,146 k-points, 7 steps): 19 s on 16 vCPUs (Intel Xeon).", "Our DFT code, r²SCAN single point with band energies (4 atoms, 576 k-points, bands at 282 k-points): 13 s on 4 vCPUs (Intel Xeon).", "Our DFT code, r²SCAN single point with density of states (4 atoms, 2,000 k-points): 34 s on 4 vCPUs (Intel Xeon).", "Our DFT code, r²SCAN+SOC single point with density of states (4 atoms, 2,000 k-points): 13 s on 16 vCPUs (Intel Xeon).", "Together these used 23 vCPU-minutes."]}}